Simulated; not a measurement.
{"material": "amorphous SiO₂/largely crystalline HfO₂ with an oxide layer of 75% Dy and 25% Sc", "family": "dipole layers between amorphous silica and largely crystalline hafnia", "design": {"dopant": "Sc", "codopant": "Dy", "share": 75}, "added_cations_1e14_per_cm2": {"Dy": 5.44, "Sc": 1.81}, "method": "Learned potentials made this structure. NEP89 quenched the two films, and PET-MAD relaxed them, and then, with every mass set to 25 u, melted the middle of the stack at 5000 K, held it at 3200 K for 4.5 ps, cooled it to 1400 K in 9 ps and then to 100 K, and relaxed it. r²SCAN in our DFT code at 500 eV (PAW, Γ point, dipole correction) then relaxed it for up to 12 steps, towards 0.12 eV/Å. Atoms tagged 0 stayed where the potentials put them, and those tagged 2 moved as one body. The undoped stacks' and crystalline oxides' values were calculated beforehand in our DFT code, with the same PAW files. A threshold shift is the vacuum step of a blank, which is the same stack with a layer of HfO₂, less this stack's. The learned potential is poor for open 4f shells, so it melted Y in place of Dy, and only the DFT relaxation tells the two apart. There Dy is trivalent, with its 4f electrons held in the core, so their levels are left out of the gap.", "check_against_measurements": "This method missed its check: for six elements, differences between mean shifts were 0.32 V off, where 0.25 was allowed and predicting no change gives 0.44. That supports a large change's direction, and not its size. The other quantities are unchecked. Measured with Dy alone, in other stacks: about −0.25 V from a 1 nm cap, of which an unknown share reached the interface (Van Elshocht et al., Journal of Vacuum Science and Technology B 27, 209, 2009). Measured with Sc alone, in other stacks: −0.05 V for a whole film of its oxide, with fixed charge taken out (Adachi et al., ECS Transactions 11(4), 157, 2007).", "limits": "There is no silicon channel, gate metal or fixed charge, and the layer was put at the interface by hand. The potentials have no explicit long-range electrostatics. PET-MAD's energies favour large dipoles more than r²SCAN's do, so it probably exaggerates differences between layers. The slab's free faces can set its gap. The melt's height is fixed by an assumed volume for each oxide, which the added thickness mostly repeats.", "note": "This is one small glass. Its step scatters from glass to glass by 0.6 to 1.2 V, depending on the layer, so only the mean of many is a prediction. A state's shares are as our DFT code divides it among the atoms, and another division would give other shares.", "caution": "Some of these results are doubtful; see the notes after them.", "zero_of_the_shifts": "The blank only adds HfO₂ to HfO₂, which should shift nothing, yet its vacuum step lies 0.26 ± 0.05 V from that of the stack with no layer, for an unknown cause. So the zero of these shifts is unsure by about that much, and those from the blank were mostly more negative than the measured ones.", "threshold_shift_of_all_cells_V": {"mean": -0.432, "standard_error": 0.078, "cells": 127, "mean_from_the_stack_with_no_layer": -0.169}, "r2SCAN": {"vacuum_step_hafnia_less_silica_eV": -1.504, "slab_gap_eV": 3.767, "highest_filled_state_shares": {"Si": 0.0, "O": 0.95, "Hf": 0.02, "Dy": 0.02, "Sc": 0.01}, "lowest_empty_state_shares": {"Si": 0.0, "O": 0.47, "Hf": 0.52, "Dy": 0.0, "Sc": 0.0}, "threshold_shift_V": -0.036, "largest_force_left_eV_per_angstrom": 0.091, "dopants": {"Dy": {"effective_coordination_number": 5.57, "oxygen_bond_angstrom": 2.291, "share_of_its_oxygens_on_Si": 0.41, "share_of_its_oxygens_on_Hf": 0.56}, "Sc": {"effective_coordination_number": 4.72, "oxygen_bond_angstrom": 2.085, "share_of_its_oxygens_on_Si": 0.3, "share_of_its_oxygens_on_Hf": 0.6}}, "Si_O_Si_bridges": 44, "oxygens_on_one_Si": 8, "O_O_bonds": 0}, "structure_from_the_learned_potentials": {"cell_angstrom": [10.5, 10.5, 30.0], "elements": "Si O Si O O O O Si Si Si O Si Si O O O O O Si O O O Si Si O O Si O O Si Si O Si O O O O O Si O O Si O O O O O Si Si O O O O Si Si O O O O O O Si Si O O O O Si O Si O O O Hf Hf O Hf Hf O Hf Hf O O O O O O O O O Hf Hf Hf O O O O O O O Hf Hf Hf Hf O O O O Hf O O O Hf O O Hf O O O O O Hf O O O O O Hf O O O O Hf O Hf Hf Hf Hf O O O O O Hf Dy O O O O Dy O Sc O Dy O O O Dy Dy O Dy O O Sc", "tags": "11111001000011011001110101010110000100111000010100101100000111001011101122211121121121111122211112121112121211111212221211212212111211111211122111111111111111111111", "positions_angstrom": [[6.444, 6.904, 9.949], [0.217, 10.371, 12.523], [2.373, 5.126, 11.889], [6.255, 1.903, 12.637], [7.329, 0.155, 10.347], [4.228, 0.771, 6.339], [3.615, 0.023, 8.694], [10.45, 6.6, 10.493], [8.544, 1.323, 6.455], [1.654, 8.799, 6.959], [7.317, 7.693, 6.436], [6.32, 3.353, 6.491], [7.813, 5.593, 12.021], [7.252, 2.953, 10.307], [10.498, 6.438, 8.88], [6.5, 5.741, 11.091], [9.073, 6.033, 11.134], [3.289, 8.769, 6.79], [4.272, 9.977, 7.309], [5.335, 9.536, 11.861], [0.153, 2.432, 11.422], [2.364, 5.52, 13.431], [1.027, 1.058, 6.171], [5.801, 3.095, 9.527], [3.034, 5.487, 8.356], [4.759, 2.457, 10.639], [7.544, 6.204, 7.079], [7.185, 8.156, 10.586], [8.376, 9.32, 8.32], [4.654, 2.37, 12.317], [7.509, 2.605, 11.866], [3.107, 3.1, 7.465], [0.102, 6.146, 7.301], [7.594, 2.522, 5.907], [7.888, 10.376, 6.039], [8.617, 1.5, 12.336], [9.104, 5.886, 6.772], [1.35, 9.315, 8.501], [1.538, 2.647, 10.628], [9.844, 0.294, 10.159], [0.239, 8.136, 10.946], [2.081, 4.222, 8.001], [1.308, 1.248, 7.776], [0.946, 4.78, 6.993], [2.177, 1.953, 5.392], [2.388, 3.476, 11.742], [8.712, 1.345, 8.1], [6.875, 9.485, 11.477], [7.343, 9.203, 7.039], [6.665, 4.953, 6.499], [1.343, 9.199, 16.071], [1.139, 9.95, 5.912], [3.661, 1.29, 12.929], [4.125, 5.71, 9.518], [8.544, 0.18, 9.224], [5.803, 9.532, 7.431], [6.145, 2.661, 7.97], [0.892, 7.412, 6.651], [7.179, 6.339, 8.658], [7.829, 4.035, 12.577], [1.4, 3.585, 9.329], [9.994, 0.975, 11.621], [2.012, 0.276, 8.888], [4.918, 3.121, 5.654], [3.602, 5.67, 11.032], [10.025, 1.533, 5.81], [1.976, 1.113, 10.276], [0.593, 8.773, 12.415], [5.198, 4.548, 9.242], [3.613, 2.255, 6.165], [4.908, 7.127, 9.455], [7.75, 9.439, 12.878], [2.056, 9.646, 22.759], [9.062, 7.975, 23.889], [0.323, 5.538, 22.281], [0.236, 6.152, 20.35], [9.068, 2.676, 21.673], [9.884, 8.863, 16.935], [9.071, 4.548, 22.786], [8.132, 3.121, 16.658], [5.485, 7.572, 20.026], [7.312, 6.73, 24.017], [3.575, 3.315, 18.309], [7.263, 1.131, 21.499], [5.56, 1.582, 23.463], [6.678, 7.312, 15.792], [5.633, 10.106, 15.11], [6.103, 4.543, 17.996], [8.77, 9.651, 19.564], [5.456, 1.641, 19.67], [3.803, 0.247, 23.296], [7.304, 0.246, 23.308], [5.559, 7.983, 23.882], [2.784, 1.773, 15.995], [3.807, 3.569, 21.3], [3.779, 8.054, 15.182], [4.102, 10.307, 17.564], [3.814, 9.169, 24.599], [8.446, 7.602, 18.076], [9.062, 1.578, 23.479], [0.092, 0.176, 19.736], [2.058, 0.287, 17.043], [4.067, 0.043, 19.665], [3.823, 5.541, 22.279], [3.979, 6.064, 20.262], [2.061, 1.582, 23.461], [7.324, 6.594, 20.296], [2.051, 7.076, 22.082], [7.351, 6.029, 17.386], [3.668, 1.029, 21.445], [5.976, 9.536, 19.661], [3.562, 8.635, 20.061], [2.064, 2.695, 21.806], [5.573, 4.555, 22.776], [10.057, 7.124, 15.935], [0.302, 0.244, 23.306], [5.553, 7.075, 22.077], [3.812, 6.728, 24.02], [9.127, 1.72, 19.824], [0.308, 9.164, 24.608], [7.216, 1.517, 17.682], [5.209, 8.594, 16.319], [7.302, 9.168, 24.608], [0.392, 7.783, 18.447], [2.072, 4.552, 22.778], [0.313, 6.724, 24.026], [7.312, 3.656, 21.21], [7.327, 5.539, 22.279], [0.342, 3.616, 21.261], [2.283, 6.15, 18.294], [9.093, 4.725, 17.787], [5.561, 9.648, 22.747], [7.352, 0.662, 19.466], [0.486, 8.876, 20.595], [4.068, 5.121, 18.039], [9.273, 7.662, 19.977], [5.577, 2.645, 21.646], [2.058, 7.978, 23.888], [7.712, 4.912, 15.751], [8.553, 9.516, 15.595], [0.494, 1.15, 21.497], [9.065, 7.072, 22.081], [9.056, 9.642, 22.762], [1.91, 7.372, 19.906], [5.006, 2.162, 17.168], [7.494, 6.382, 13.37], [9.066, 2.062, 15.415], [2.123, 8.609, 12.906], [4.251, 4.748, 15.974], [3.99, 9.736, 13.432], [4.548, 3.732, 13.212], [0.305, 5.785, 17.398], [10.264, 7.904, 13.498], [1.596, 7.21, 14.793], [2.115, 0.505, 19.141], [0.066, 0.237, 17.687], [6.374, 2.702, 15.5], [7.551, 0.724, 14.532], [5.983, 4.799, 14.523], [1.364, 5.127, 15.887], [2.658, 3.75, 14.861], [5.349, 7.143, 18.042], [1.046, 5.645, 11.16], [8.377, 7.937, 14.303]]}, "structure_after_r2SCAN": {"cell_angstrom": [10.5, 10.5, 30.0], "elements": "Si O Si O O O O Si Si Si O Si Si O O O O O Si O O O Si Si O O Si O O Si Si O Si O O O O O Si O O Si O O O O O Si Si O O O O Si Si O O O O O O Si Si O O O O Si O Si O O O Hf Hf O Hf Hf O Hf Hf O O O O O O O O O Hf Hf Hf O O O O O O O Hf Hf Hf Hf O O O O Hf O O O Hf O O Hf O O O O O Hf O O O O O Hf O O O O Hf O Hf Hf Hf Hf O O O O O Hf Dy O O O O Dy O Sc O Dy O O O Dy Dy O Dy O O Sc", "tags": "11111001000011011001110101010110000100111000010100101100000111001011101122211121121121111122211112121112121211111212221211212212111211111211122111111111111111111111", "positions_angstrom": [[6.442, 6.942, 9.929], [0.247, 10.399, 12.507], [2.38, 5.153, 11.853], [6.28, 1.933, 12.602], [7.32, 0.197, 10.322], [4.228, 0.771, 6.339], [3.615, 0.023, 8.694], [10.461, 6.626, 10.482], [8.544, 1.323, 6.455], [1.654, 8.799, 6.959], [7.317, 7.693, 6.436], [6.32, 3.353, 6.491], [7.82, 5.646, 11.982], [7.268, 3.0, 10.286], [10.498, 6.438, 8.88], [6.486, 5.796, 11.088], [9.066, 6.067, 11.083], [3.289, 8.769, 6.79], [4.272, 9.977, 7.309], [5.344, 9.565, 11.809], [0.162, 2.451, 11.394], [2.409, 5.554, 13.389], [1.027, 1.058, 6.171], [5.813, 3.123, 9.514], [3.034, 5.487, 8.356], [4.772, 2.479, 10.614], [7.544, 6.204, 7.079], [7.196, 8.194, 10.552], [8.376, 9.32, 8.32], [4.682, 2.402, 12.289], [7.526, 2.647, 11.84], [3.107, 3.1, 7.465], [0.102, 6.146, 7.301], [7.594, 2.522, 5.907], [7.888, 10.376, 6.039], [8.638, 1.547, 12.316], [9.104, 5.886, 6.772], [1.35, 9.315, 8.501], [1.554, 2.66, 10.616], [9.842, 0.295, 10.159], [0.263, 8.164, 10.912], [2.081, 4.222, 8.001], [1.308, 1.248, 7.776], [0.946, 4.78, 6.993], [2.177, 1.953, 5.392], [2.413, 3.504, 11.706], [8.712, 1.345, 8.1], [6.884, 9.523, 11.443], [7.343, 9.203, 7.039], [6.665, 4.953, 6.499], [1.51, 9.3, 15.915], [1.139, 9.95, 5.912], [3.682, 1.329, 12.894], [4.139, 5.741, 9.491], [8.544, 0.18, 9.224], [5.803, 9.532, 7.431], [6.145, 2.661, 7.97], [0.892, 7.412, 6.651], [7.179, 6.339, 8.658], [7.825, 4.085, 12.55], [1.392, 3.587, 9.316], [10.01, 0.996, 11.608], [2.012, 0.276, 8.888], [4.918, 3.121, 5.654], [3.594, 5.726, 10.994], [10.025, 1.533, 5.81], [1.986, 1.122, 10.27], [0.637, 8.802, 12.375], [5.21, 4.575, 9.229], [3.613, 2.255, 6.165], [4.914, 7.163, 9.416], [7.784, 9.499, 12.82], [2.274, 9.739, 22.609], [9.28, 8.068, 23.739], [0.54, 5.631, 22.131], [0.456, 6.262, 20.196], [9.291, 2.77, 21.523], [10.067, 8.977, 16.806], [9.289, 4.642, 22.637], [8.299, 3.23, 16.559], [5.694, 7.672, 19.898], [7.53, 6.823, 23.867], [3.72, 3.476, 18.254], [7.477, 1.224, 21.35], [5.778, 1.675, 23.314], [6.867, 7.443, 15.72], [5.733, 10.168, 15.002], [6.264, 4.603, 17.846], [8.986, 9.762, 19.395], [5.66, 1.743, 19.518], [4.021, 0.34, 23.146], [7.522, 0.339, 23.158], [5.777, 8.076, 23.733], [2.991, 1.872, 15.958], [4.027, 3.662, 21.181], [3.916, 8.083, 15.11], [4.288, 10.35, 17.446], [4.032, 9.262, 24.449], [8.652, 7.677, 17.967], [9.28, 1.672, 23.33], [0.301, 0.293, 19.59], [2.255, 0.353, 16.922], [4.279, 0.13, 19.533], [4.04, 5.634, 22.13], [4.206, 6.153, 20.123], [2.279, 1.676, 23.312], [7.53, 6.678, 20.157], [2.269, 7.169, 21.933], [7.533, 6.117, 17.283], [3.892, 1.125, 21.305], [6.195, 9.628, 19.504], [3.794, 8.74, 19.988], [2.285, 2.791, 21.665], [5.79, 4.648, 22.626], [10.244, 7.2, 15.892], [0.519, 0.338, 23.156], [5.771, 7.168, 21.927], [4.03, 6.821, 23.87], [9.33, 1.834, 19.661], [0.526, 9.258, 24.458], [7.385, 1.58, 17.525], [5.342, 8.672, 16.226], [7.52, 9.26, 24.458], [0.585, 7.951, 18.346], [2.289, 4.646, 22.628], [0.53, 6.817, 23.876], [7.53, 3.752, 21.062], [7.545, 5.632, 22.129], [0.561, 3.719, 21.115], [2.496, 6.357, 18.165], [9.249, 4.821, 17.699], [5.779, 9.74, 22.597], [7.56, 0.76, 19.314], [0.682, 9.006, 20.497], [4.227, 5.259, 17.913], [9.477, 7.783, 19.846], [5.795, 2.74, 21.502], [2.276, 8.071, 23.738], [7.877, 5.016, 15.647], [8.69, 9.612, 15.506], [0.685, 1.263, 21.356], [9.283, 7.164, 21.931], [9.274, 9.735, 22.612], [2.104, 7.532, 19.79], [5.167, 2.329, 17.107], [7.532, 6.446, 13.327], [9.204, 2.17, 15.304], [2.177, 8.638, 12.832], [4.396, 4.808, 15.875], [4.027, 9.778, 13.388], [4.597, 3.772, 13.166], [0.475, 5.899, 17.353], [10.323, 7.927, 13.458], [1.713, 7.26, 14.727], [2.327, 0.586, 19.017], [0.273, 0.35, 17.546], [6.529, 2.792, 15.404], [7.647, 0.811, 14.488], [6.111, 4.817, 14.448], [1.528, 5.196, 15.875], [2.78, 3.818, 14.808], [5.537, 7.224, 17.926], [1.028, 5.655, 11.167], [8.423, 8.02, 14.234]]}, "notes_on_the_results": {"known_limit": "Where our DFT code holds a lanthanide's 4f shell in the core, it uses pslibrary's PAW files with an added f projector. That projector was set by agreement with VASP, so a repeat in VASP isn't wholly independent. "}, "run_times": ["melt and quench of 2 cells with the learned potential PET-MAD, 64 runs (164 atoms): 2,870 to 5,125 s each on 4 vCPUs (AMD EPYC).", "r²SCAN relaxation in our DFT code, 128 runs (164 atoms): 122 to 1,159 s each on 16 vCPUs (AMD EPYC, Intel Xeon).", "HSE06 single point in our DFT code, 4 runs (164 atoms): 461 to 818 s each on 16 vCPUs (AMD EPYC, Intel Xeon)."]}